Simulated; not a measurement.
{"formula": "Ta2PdTe7", "space_group": "C2/m", "property": "one free layer's structure and bands, and the energy to peel it off the crystal", "method": {"name": "r²SCAN+rVV10", "program": "dft", "known_error": "In our tests its exfoliation energies lay within the wide scatter of measurements for three crystals and 35% under the one measurement for a fourth, and of gapless layers only graphene has been compared, whose work function it put 0.3 eV too low."}, "notes": ["The layer's values leave out spin–orbit coupling.", "The shortest contact between the crystal's layers is Te–Te.", "The layer was relaxed with about 14 Å of vacuum between its images, keeping its symmetry, and wasn't tested for distortions or unstable vibrations. Its cell is converged to about 0.3% by its stress, with any steps made between relaxations in fixed cells.", "The space group and the ground state are the bulk crystal's, as are the sizes of the errors in the later notes, though their warnings about the method hold for the layer too."], "caution": "Some of these results are doubtful; see the notes after them.", "structure": {"free_layer": {"layer_group_in_its_standard_setting": "p2_1/m11", "cell": {"a": 3.738, "b": 20.332, "gamma": 90.0}, "columns": ["element", "x", "y", "height_Å"], "atoms": [["Pd", 0.75, 0.2219, -0.702], ["Pd", 0.25, 0.7781, 0.702], ["Ta", 0.25, 0.42, -1.401], ["Ta", 0.25, 0.0986, -0.149], ["Ta", 0.75, 0.9014, 0.149], ["Ta", 0.75, 0.58, 1.401], ["Te", 0.75, 0.4715, -3.265], ["Te", 0.75, 0.3326, -2.552], ["Te", 0.25, 0.1716, -2.374], ["Te", 0.25, 0.8522, -1.607], ["Te", 0.75, 0.0167, -1.524], ["Te", 0.25, 0.5627, -0.733], ["Te", 0.75, 0.6979, -0.334], ["Te", 0.25, 0.3021, 0.334], ["Te", 0.75, 0.4373, 0.733], ["Te", 0.25, 0.9833, 1.524], ["Te", 0.75, 0.1478, 1.607], ["Te", 0.75, 0.8284, 2.374], ["Te", 0.25, 0.6674, 2.552], ["Te", 0.25, 0.5285, 3.265]], "relaxed_in": "r²SCAN+rVV10"}, "bulk_crystal": {"cell": {"a": 15.458, "b": 3.759, "c": 20.273, "beta": 109.96}, "sites": [["Pd", "4i", 0.189, 0, 0.2048], ["Ta", "4i", 0.2692, 0, 0.9055], ["Ta", "4i", 0.3511, 0, 0.6038], ["Te", "4i", 0.0216, 0, 0.4167], ["Te", "4i", 0.0675, 0, 0.289], ["Te", "4i", 0.146, 0, 0.9864], ["Te", "4i", 0.2394, 0, 0.6961], ["Te", "4i", 0.2962, 0, 0.4479], ["Te", "4i", 0.3497, 0, 0.1766], ["Te", "4i", 0.4252, 0, 0.8761]], "relaxed_in": "r²SCAN+rVV10", "starting_structure": "a guess, made by putting other elements into another crystal's structure, and relaxing or resizing it with learned potentials"}}, "values": {"exfoliation_energy_meV_per_Å2": 23.3, "exfoliation_energy_meV_per_atom": 89, "layer_band_gap_eV": 0.0, "layer_states_at_fermi_level_per_eV_per_atom": 0.14, "layer_band_overlap_eV": 0.03, "layer_work_function_eV": 4.68, "layer_magnetic_order": "none", "layer_thickness_between_outermost_nuclei_Å": 6.53, "layer_strain_when_freed_percent": {"least": -0.6, "greatest": 0.3}, "layer_spacing_in_the_crystal_Å": 7.27, "shortest_contact_between_layers_Å": 3.66}, "ground_state": {"method": "r²SCAN+rVV10", "program": "dft", "energy_above_hull_meV_per_atom": 4, "magnetic_order": "none"}, "notes_on_the_results": {"notes": ["The layer's bands overlap only slightly, and the method makes gaps too narrow, so the real layer may have one."]}, "run_times": {"this_property": ["r²SCAN+rVV10 single point, 12 runs (20 atoms): from 38 s (45 k-points, cell with vacuum) to 3.4 min (405 k-points) on 16 vCPUs, summing to 23 min.", "r²SCAN+rVV10 relaxation in a fixed cell, 4 runs (20 atoms, 45 k-points, cell with vacuum): from 66 s to 1.9 min (both of those: 7 steps) on 16 vCPUs (Intel Xeon), summing to 6.2 min.", "r²SCAN+rVV10 single point with band energies, 2 runs (20 atoms, 45 k-points, cell with vacuum): 49 s (bands at 60 k-points) and 93 s (bands at 20 k-points) on 16 vCPUs.", "Together these used 8.5 vCPU-hours."]}}